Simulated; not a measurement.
{"formula": "Sr2BiVO6", "space_group": "Cmc2_1", "property": "effective masses", "method": {"name": "r²SCAN without spin–orbit coupling or phonons, as the bare bands' conductivity masses, averaged over each edge's carriers at 300 K", "program": "The DFT code and BoltzTraP2 26.3.1"}, "notes": ["A carrier's mass is the harmonic mean over directions.", "The distance to the next band is the least at one k-point, among the states within 0.1 eV of the edge.", "Spin–orbit coupling on its heavy atoms can change the masses markedly.", "Coordinates of k are in the reciprocal axes of the conventional cell.", "The remaining notes are on the crystal's structure and ground state.", "With spin–orbit coupling a gap in r²SCAN is usually too narrow, so it needn't be nearer the real one than the gap without."], "caution": "Some of these results are doubtful; see the notes after them.", "values": {"electron_mass_mₑ": 13, "electron_masses_by_direction_mₑ": {"along a": 6.1, "along c": 27, "along b": 36}, "electron_density_of_states_mass_mₑ": 21, "effective_density_of_conduction_states_at_300_K_per_cm3": 2.5e+21, "conduction_bottom_at": "near k = (0.46, 0, 0.35)", "distance_to_the_next_conduction_band_eV": 0.0, "hole_mass_mₑ": 4.7, "hole_masses_by_direction_mₑ": {"along c": 1.8, "along b": 17, "along a": 33}, "hole_density_of_states_mass_mₑ": 7.6, "effective_density_of_valence_states_at_300_K_per_cm3": 5.3e+20, "valence_top_at": "zone-boundary point k = (0, 1, 0)", "distance_to_the_next_valence_band_eV": 0.5}, "structure": {"cell": {"a": 9.411, "b": 12.299, "c": 5.716}, "sites": [["Sr", "8b", 0.1968, 0.1094, 0], ["Bi", "4a", 0, 0.4164, 0.0179], ["V", "4a", 0, 0.1846, 0.4513], ["O", "4a", 0, 0.0552, 0.336], ["O", "4a", 0, 0.1874, 0.7507], ["O", "8b", 0.1431, 0.4951, 0.7572], ["O", "8b", 0.1475, 0.2456, 0.3352]], "relaxed_in": "r²SCAN", "starting_structure": "a calculated one from the Open Quantum Materials Database"}, "ground_state": {"method": "r²SCAN", "program": "dft", "energy_above_hull_meV_per_atom": 0, "magnetic_order": "none"}, "notes_on_the_results": {"notes": ["The conduction band comes within 0.02 eV of its bottom at the zone-boundary point k = (0.5, 0.5, 0) too.", "The remaining notes are on the crystal's structure and ground state.", "Without spin–orbit coupling, a wide gap in r²SCAN of an oxide of Bi is typically within about 10% of the measured edge of absorption."], "on_the_method": {"known_error": "We have no test on bands as narrow as its electrons' and holes', whose masses depend strongly on the functional, and whose real carriers often hop as small polarons."}}, "run_times": {"this_property": ["r²SCAN single point with band energies, 5 runs (20 atoms, 32 k-points): from 12 s (bands at 39 k-points) to 62 s (bands at 320 k-points) on 16 vCPUs (AMD EPYC), summing to 2.9 min.", "r²SCAN single point with band energies (20 atoms, 32 k-points, bands at 1 k-point): 13 s on 4 vCPUs (AMD EPYC).", "BoltzTraP2, band interpolation and Boltzmann transport (20 atoms, 6 bands, 264 irreducible k-points): 5 s on 4 vCPUs (AMD EPYC).", "Together these used 47 vCPU-minutes."]}}